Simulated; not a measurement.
{"formula": "La2YTe4", "space_group": "Imma", "property": "relaxed structure and formation energy", "method": {"name": "r²SCAN+rVV10", "program": "dft"}, "notes": ["A learned potential took the relaxation's first steps, and DFT finished it. No distortion of lower symmetry was looked for, except any that an order of spins or orbitals brings, so the crystal may be unstable against one.", "The values with spin–orbit coupling rest on a further run, with no atom moved. All the others leave it out.", "The hull is built from a list of measured and predicted phases of these elements, in the same method. Most of those were relaxed by a learned potential and then loosely by DFT, which in a few left the potential's cell as it was.", "In our tests the cohesive energies of 22 transition metals missed by 0.4 eV per atom on average, and a compound carries its elements' errors in proportion.", "The states at the Fermi level are averaged over about 0.1 eV.", "A label such as La1 counts that element's sites, in the structure's order.", "The formation energy is relative to double hcp La, hcp Y (ferromagnetic in r²SCAN+rVV10, unlike the real metal; the moments lower that metal by about 40 meV per Y atom) and trigonal Te."], "values": {"formation_energy_eV_per_atom": -1.759, "energy_above_hull_meV_per_atom": 51, "cohesive_energy_eV_per_atom": 5.02, "band_gap_eV": 0.0, "states_at_fermi_level_per_eV_per_atom": 0.34, "unenhanced_sommerfeld_coefficient_mJ_per_K2_per_mol_of_atoms": 0.8, "density_g_per_cm3": 5.84, "volume_Å3_per_atom": 35.65, "magnetic_order": "none", "formation_energy_with_spin_orbit_eV_per_atom": -1.753, "band_gap_with_spin_orbit_eV": 0.0, "states_at_fermi_level_with_spin_orbit_per_eV_per_atom": 0.34, "dimensions_of_bonding": 3, "is_polar": false, "nearest_neighbours_Å": {"Y–Te": 3.06, "La–Te": 3.18}, "neighbours": {"La1": "6 Te (4 at 3.22 and 2 at 3.25 Å) [LaTe₆ octahedron]", "La2": "6 Te (2 at 3.18 and 4 at 3.23 Å) [LaTe₆ octahedron, angles 87 to 93°]", "Y": "6 Te (2 at 3.06 and 4 at 3.10 Å) [YTe₆ octahedron, angles 87 to 93°]", "Te1": "2 Y at 3.10 Å and 3 La (2 at 3.23 and 1 at 3.25 Å)", "Te2": "1 Y at 3.06 Å and 3 La (1 at 3.18 and 2 at 3.22 Å)"}, "lowest_mixture_of_other_formulas": [{"formula": "La2Te3", "space_group": "Pnma", "share_of_atoms": 0.571, "formation_energy_eV_per_atom": -1.885, "structure_is_by_analogy": true}, {"formula": "Y5Te6", "space_group": "C2/m", "share_of_atoms": 0.314, "formation_energy_eV_per_atom": -1.663, "structure_is_from": "Alexandria"}, {"formula": "LaTe", "space_group": "Fm-3m", "share_of_atoms": 0.114, "formation_energy_eV_per_atom": -1.842, "structure_is_from": "the Materials Project"}], "energy_above_that_mixture_meV_per_atom": 51}, "structure": {"cell": {"a": 8.881, "b": 9.009, "c": 12.475}, "sites": [["La", "4a", 0, 0, 0], ["La", "4c", 0.25, 0.25, 0.25], ["Y", "4d", 0.25, 0.25, 0.75], ["Te", "8h", 0, 0.0103, 0.7395], ["Te", "8i", 0.2415, 0.25, 0.5051]], "relaxed_in": "r²SCAN+rVV10", "before_relaxation": {"source": "a calculated one from the Alexandria database", "space_group": "Imma", "cell": {"a": 8.95, "b": 9.039, "c": 12.514}, "sites": [["La", "4a", 0, 0, 0], ["La", "4c", 0.25, 0.25, 0.25], ["Y", "4d", 0.25, 0.25, 0.75], ["Te", "8h", 0, 0.0097, 0.7392], ["Te", "8i", 0.2433, 0.25, 0.5049]]}}, "notes_on_the_results": {"notes": ["Through its 6 Te, La1 shares edges with 6 La and 4 Y. Through its 6 Te, La2 shares edges with 6 La and 2 Y, and corners with 6 Y. Through its 6 Te, Y shares edges with 6 La and 2 Y, and corners with 6 La.", "Another structure of this formula, one built by analogy with a form of La₂CeTe₄, in space group I-42d, lies 1 meV per atom above the crystal, which counts as a tie, and its volume is about 13% smaller.", "No lower state came from starting with parallel or opposed spins."], "on_the_method": {"known_error": "On compounds with a large volume per atom in our tests, it missed measured formation enthalpies by 0.06 eV per atom and volumes by 1.7% on average. Its competing phases and elements may have used any of our builds. Put on one zero, their energies agreed within 0.13 meV per atom in nine of ten, but about one magnetic run in fifty ended in another state."}}, "run_times": {"relaxation_and_ground_state": ["The learned potential PET-MAD, first guess at the structure, which DFT may not use (14 atoms): 18 s on 4 vCPUs (AMD EPYC).", "r²SCAN+rVV10 single point, 3 runs (14 atoms): from 16 s (4×4×4 k-mesh, light settings) to 36 s (3×3×3 k-mesh, spin-polarised) on 4 vCPUs (Intel Xeon), summing to 69 s.", "r²SCAN+rVV10 single point, 7 runs (spin-polarised, light settings): from 7 s (14 atoms, 72 k-points) to 40 s (28 atoms, 36 k-points) on 16 vCPUs, summing to 2.2 min.", "r²SCAN+rVV10 relaxation, 2 runs (14 atoms): 14 s (72 k-points, 6 steps) and 36 s (192 k-points, 2 steps) on 16 vCPUs.", "r²SCAN+rVV10 single point with band energies (14 atoms, 5×5×5 k-mesh, bands at 95 k-points): 23 s on 16 vCPUs (AMD EPYC).", "r²SCAN+rVV10 single point with density of states (14 atoms, 48 k-points, 384-point k-mesh for the density of states): 15 s on 16 vCPUs (AMD EPYC).", "r²SCAN+rVV10+SOC single point with density of states (14 atoms, 48 k-points, 384-point k-mesh for the density of states): 79 s on 16 vCPUs (AMD EPYC).", "Together these used 86 vCPU-minutes."]}}